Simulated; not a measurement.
{"formula": "LaFeIrSi2", "space_group": "I-4m2", "property": "magnetic moments under pressure", "method": {"name": "r²SCAN, from cells of slightly less and more volume with the shape and atoms relaxed, at 0 K", "program": "dft", "known_error": "In our tests of r²SCAN on three strongly magnetic metals, the net moment's fall with pressure was within 12% of the measured one in two of them, but three times too small in YFe₂, and in 29 crystals whose d ln m/d ln V was 1 or more, another meta-GGA found no magnetic order in half, and typically differed by a factor of two in the rest."}, "notes": ["The values leave out spin–orbit coupling.", "The remaining notes are on the crystal's structure and ground state.", "r²SCAN puts the magnetic metals Cr, Fe and Co too low in energy beside many of their compounds, so one that has been made can seem unstable, most of all where that element is among its competing phases.", "A non-collinear magnetic order, of which none was calculated, may be lower.", "r²SCAN can give a metal moments that are too large, or that the real one lacks, and can choose the wrong order."], "values": {"log_moment_slope_with_log_volume": 4.34, "hydrostatic_bulk_modulus_GPa": 114}, "structure": {"cell": {"a": 4.107, "c": 10.226}, "sites": [["La", "2a", 0, 0, 0], ["Fe", "2c", 0, 0.5, 0.25], ["Ir", "2d", 0, 0.5, 0.75], ["Si", "4e", 0, 0, 0.3664]], "relaxed_in": "r²SCAN", "starting_structure": "a calculated one, made by putting other elements into a structure from the Materials Project or the Crystallography Open Database and relaxing it with the learned potential PET-OMat"}, "ground_state": {"method": "r²SCAN", "program": "dft", "energy_above_hull_meV_per_atom": 31, "magnetic_order": "antiferromagnetic"}, "notes_on_the_results": {"notes": ["With 2% less and more volume (steps of 0.02 in ln V), and the shape and atoms relaxed, in the same magnetic order, the pressure changes by +2.40 and −2.15 GPa, which is a bulk modulus of 114 GPa. Each 1% of volume changes a by 0.22% and c by 0.56%.", "The integral of the spin density's size, which is 0.47 μB per atom, changes by −9.60% when squeezed and by +7.76% when stretched, so d ln m/d ln V is 4.34."]}, "run_times": {"this_property": ["r²SCAN relaxation in a fixed cell, 9 runs (10 atoms, 576 k-points, spin-polarised): from 60 s to 92 s (both of those: 4 steps) on 16 vCPUs (AMD EPYC), summing to 10 min."]}}